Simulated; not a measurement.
{"formula": "RaPb2Br6", "space_group": "P-31m", "property": "refractive index and optical absorption", "method": {"name": "r²SCAN with spin–orbit coupling, by independent particles, with the shift that would give HSE06's gap without the coupling, and without excitons, local fields or phonons", "program": "dft", "known_error": "In our tests it missed 15 measured gaps of compounds of Tl, Pb or Bi by 0.4 eV on average, mostly too low, and eight refractive indices were 4% too high."}, "notes": ["Each transition is smeared by 0.1 eV, which limits how well an onset is placed.", "If this is a halide perovskite, its gap with the coupling is far too narrow: in our tests by 0.5 eV with germanium, and in static cubic cells by 1.1 to 2.1 with tin and 1.5 with lead.", "The remaining notes are on the crystal's structure and ground state.", "Nearly all the compounds of Ra from which the hull is built are copies of like elements' compounds, so a missing competing phase is likelier than usual.", "Without spin–orbit coupling, the gap in r²SCAN+rVV10 of a halide of Tl or Pb is typically about 10% too narrow.", "With spin–orbit coupling a gap in r²SCAN+rVV10 is usually too narrow, so it needn't be nearer the real one than the gap without."], "structure": {"cell": {"a": 7.696, "c": 7.024}, "sites": [["Ra", "1a", 0, 0, 0], ["Pb", "2d", "1/3", "2/3", 0.5], ["Br", "6k", 0.3619, 0, 0.2515]], "relaxed_in": "r²SCAN+rVV10", "starting_structure": "a guess, made by putting other elements into another crystal's structure, with its cell estimated from like compounds, by learned potentials and a fit to DFT's volumes"}, "values": {"refractive_index_at_long_wavelengths": 2.01, "electronic_permittivity": 4.04, "refractive_index_at_589_nm": 2.11, "refractive_index_at_589_nm_by_polarisation": {"across c": 2.11, "along c": 2.09}, "birefringence_at_long_wavelengths": 0.017, "birefringence_at_589_nm": 0.022, "abbe_number": 13, "onset_of_direct_absorption_at_1_per_μm_eV": 3.56, "onset_above_band_gap_eV": 0.18, "onset_of_direct_absorption_at_10_per_μm_eV": 3.84, "direct_absorption_at_589_nm_per_μm": 0, "efficiency_of_an_ideal_solar_cell_0.5_μm_thick_by_direct_absorption_percent": 1.1}, "ground_state": {"method": "r²SCAN+rVV10", "program": "dft", "energy_above_hull_meV_per_atom": 79, "magnetic_order": "none"}, "notes_on_the_results": {"notes": ["Every transition is moved up by 0.39 eV, which without the coupling would make the least direct gap 4.06 eV, as in HSE06. The coupling narrows r²SCAN's least direct gap by 0.68 eV, to 2.99 eV, which the shift makes 3.38 eV. It narrows r²SCAN's band gap by 0.68 eV, and the same change turns the 4.06 eV in HSE06 into 3.38 eV.", "The polarisations' onsets lie close together: their spread, from where one reaches 1 per μm to where all do, is 0.01 eV.", "Up to 10 eV, the mean ε₂, smoothed by 0.1 eV, has peaks of 3.9 at 4.1 eV, 5.1 at 5.2 eV and 5.4 at 6.0 eV.", "Without the coupling, by the same functional and shift, absorption would reach 1 per μm at 4.38 eV, which is 0.32 eV above its band gap of 4.06 eV; the spread between polarisations would be 0.30 eV; the index at 589 nm would be 2.04; the Abbe number would be 18.1; a film's efficiency would be 0.0%."]}, "run_times": {"this_property": ["r²SCAN single point, 2 runs (9 atoms): 13 s (36 k-points) and 28 s (150 k-points) on 4 vCPUs (Intel Xeon).", "r²SCAN single point with band energies, 2 runs (9 atoms, 36 k-points): 13 s (bands at 3 k-points) and 30 s (bands at 38 k-points) on 4 vCPUs (Intel Xeon).", "HSE06 single point with band energies (9 atoms, 3×3×3 k-mesh, bands at 4 k-points): 26 s on 16 vCPUs (Intel Xeon).", "r²SCAN+SOC single point with band energies (9 atoms, 36 k-points, with a search for the band edges over many further k-points): 98 s on 16 vCPUs (Intel Xeon).", "r²SCAN+SOC single point with independent-particle optics (9 atoms, 4×4×4 k-mesh, 16×16×16 k-mesh for the optics, 132 empty bands): 42 min on 32 vCPUs (Intel Xeon).", "r²SCAN single point with independent-particle optics (9 atoms, 4×4×4 k-mesh, 16×16×16 k-mesh for the optics, 66 empty bands): 5.3 min on 16 vCPUs (Intel Xeon).", "r²SCAN single point with independent-particle optics (9 atoms, 4×4×4 k-mesh, 66 empty bands, k·p interpolation between the k-points): 8.3 min on 4 vCPUs (Intel Xeon).", "Together these used 25 vCPU-hours."]}}